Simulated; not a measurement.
{"series": "Capture at the levels of O_N in orthorhombic Si₂N₂O", "what_changes": "the charge", "about": "These values are gathered from the members' own records, and the series may have further members that aren't given here. A pair of members is compared in the methods that have both. The methods disagree on it if two put it in opposite orders, each by more than any stated margin, and it's otherwise too close to tell if one is within that margin. Signs are counted likewise. A percentage is null where the mean size is within the margin. Agreement between methods doesn't show that they're right.", "quantities": [{"quantity": "the level above the valence band, in eV", "methods_and_checks": ["DFT, in supercells of 120 to 224 sites, with the screened hybrid HSE06, r²SCAN with 1/ε∞ of exact exchange (DD-r²SCAN), the middle-range hybrid HISS and plain r²SCAN. Each has its own band edges and its own curves, along the line between the two charges' minima. A small v is a vacancy. HSE06's levels passed their lab check, missing 55 measured ones, mostly in Si, Ge and GaN, by 0.13 eV on average (10% of the gap), while HISS's and r²SCAN's failed it. HSE06's differences within a host missed by 0.14 eV, nearly their own mean size, its only three in oxides were about 0.4 eV too shallow, and no gate oxide or silicon nitride was checked."], "members": [{"member": "(+1/0)", "note": "0 is never the stable charge. Its own record has further notes.", "HSE06": 4.66, "DD-r²SCAN": 5.46, "HISS": 5.23, "r²SCAN": 3.92}, {"member": "(0/-1)", "note": "0 is never the stable charge. Its own record has further notes.", "HSE06": 4.45, "DD-r²SCAN": 5.52, "HISS": 5.15, "r²SCAN": 3.87}, {"member": "(-2/-3)", "note": "-2 is never the stable charge. Its own record has further notes.", "HSE06": 5.97, "DD-r²SCAN": 7.02, "HISS": 6.64, "r²SCAN": 5.32}], "agreement": {"margin": 0.03, "all methods": {"on_each_member's_sign": {"disagree": 0}}, "DD-r²SCAN against HSE06": {"on_each_member's_sign": {"disagree": 0}, "mean_difference": 0.973, "mean_absolute_difference_as_percent_of_the_mean_size": 19.4, "mean_absolute_difference_in_changes_between_members_as_percent_of_their_mean_size": 17.8}, "HISS against HSE06": {"on_each_member's_sign": {"disagree": 0}, "on_each_pair's_order": {"disagree": 0}, "mean_difference": 0.647, "mean_absolute_difference_as_percent_of_the_mean_size": 12.9, "mean_absolute_difference_in_changes_between_members_as_percent_of_their_mean_size": 8.6}, "r²SCAN against HSE06": {"on_each_member's_sign": {"disagree": 0}, "on_each_pair's_order": {"disagree": 0}, "mean_difference": -0.657, "mean_absolute_difference_as_percent_of_the_mean_size": 13.1, "mean_absolute_difference_in_changes_between_members_as_percent_of_their_mean_size": 10.5}}}, {"quantity": "the mean of the two charges' relaxation energies, in eV", "methods_and_checks": ["DFT, in supercells of 120 to 224 sites, with the screened hybrid HSE06, r²SCAN with 1/ε∞ of exact exchange (DD-r²SCAN), the middle-range hybrid HISS and plain r²SCAN. Each has its own band edges and its own curves, along the line between the two charges' minima. A small v is a vacancy. These missed their lab check: 20 in HSE06, mostly in GaN, were too large by 0.17 eV on average (53% of their mean), as an offset and not a factor, though changes within a host were good to 28%."], "members": [{"member": "(+1/0)", "note": "0 is never the stable charge. Its own record has further notes. HSE06's, DD-r²SCAN's, HISS's and r²SCAN's rest on an extended curve.", "HSE06": 3.16, "DD-r²SCAN": 3.2, "HISS": 3.21}, {"member": "(0/-1)", "note": "0 is never the stable charge. Its own record has further notes.", "HSE06": 1.48, "DD-r²SCAN": 1.53, "HISS": 1.56}, {"member": "(-2/-3)", "note": "-2 is never the stable charge. Its own record has further notes.", "HSE06": 1.54, "DD-r²SCAN": 1.65, "HISS": 1.66, "r²SCAN": 1.51}]}, {"quantity": "the classical barrier to capturing an electron, in eV, where the level is in the gap and the curves give one under 2.5", "methods_and_checks": ["DFT, in supercells of 120 to 224 sites, with the screened hybrid HSE06, r²SCAN with 1/ε∞ of exact exchange (DD-r²SCAN), the middle-range hybrid HISS and plain r²SCAN. Each has its own band edges and its own curves, along the line between the two charges' minima. A small v is a vacancy. These missed their lab check: half of 16 in HSE06 were 0.12 to 2.3 eV where the measured activation energy is under 0.09, so a high one doesn't show that the real capture is slow."], "members": [{"member": "(+1/0)", "note": "0 is never the stable charge. Its own record has further notes. HSE06's, DD-r²SCAN's, HISS's and r²SCAN's rest on an extended curve."}, {"member": "(0/-1)", "note": "0 is never the stable charge. Its own record has further notes.", "HSE06": 0.08, "HISS": 0.09, "r²SCAN": 0.02}, {"member": "(-2/-3)", "note": "-2 is never the stable charge. Its own record has further notes.", "DD-r²SCAN": 0.07}]}, {"quantity": "the classical barrier to capturing a hole, in eV, where the level is in the gap and the curves give one under 2.5", "methods_and_checks": ["DFT, in supercells of 120 to 224 sites, with the screened hybrid HSE06, r²SCAN with 1/ε∞ of exact exchange (DD-r²SCAN), the middle-range hybrid HISS and plain r²SCAN. Each has its own band edges and its own curves, along the line between the two charges' minima. A small v is a vacancy. These missed their lab check: half of 16 in HSE06 were 0.12 to 2.3 eV where the measured activation energy is under 0.09, so a high one doesn't show that the real capture is slow."], "members": [{"member": "(+1/0)", "note": "0 is never the stable charge. Its own record has further notes."}, {"member": "(0/-1)", "note": "0 is never the stable charge. Its own record has further notes."}, {"member": "(-2/-3)", "note": "-2 is never the stable charge. Its own record has further notes. HSE06's is over 2.5."}]}]}